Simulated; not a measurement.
{"material": "A free film of monoclinic (P2₁/c) Hf0.5Zr0.5O2 with (001) faces, 6 layers of cations thick, at its crystal's own lattice, with 1 × (HF taken up) on each face of the cell", "series": ["A free film of monoclinic (P2₁/c) Hf0.5Zr0.5O2 with (001) faces, 6 layers of cations thick, at its crystal's own lattice, with both faces ended alike. What changes is the ending.", "A free film of a compound in the phase monoclinic (P2₁/c) with (001) faces, 6 layers of cations thick, at its crystal's own lattice, with 1 × (HF taken up) on each face of the cell. What changes is the compound.", "A free film of monoclinic (P2₁/c) Hf0.5Zr0.5O2 with (001) faces, 6 layers of cations thick, at its crystal's own lattice, with n × (HF taken up) on each face of the cell. What changes is the number n.", "A free film of Hf0.5Zr0.5O2 with faces that come from the fluorite cube's {100}, 6 layers of cations thick, at its crystal's own lattice, with 1 × (HF taken up) on each face of the cell. What changes is the phase and its face."], "method": "Plane-wave PAW DFT in VASP 6.6.1, with static nuclei and a 600 eV cutoff, on a neutral periodic film of Hf6Zr6O24F2H2 with 14 Å of vacuum and a dipole correction. It was cut from the crystal's r²SCAN+rVV10 structure (indexed on a cell of 5.109, 5.208 and 5.269 Å at 90.0°, 99.2° and 90.0°), with a face of 5.109 × 5.208 Å at 90.0°. Hf and Zr fill alternate planes, which cross the film. Energies are on a 2×2 k-mesh that is shifted off Γ. Levels are on a 2×2 one with Γ, which can miss a band's edge, and so are HSE06's energies, as differences from r²SCAN+rVV10's. One-shot HSE06 is HSE06's energy and levels on r²SCAN+rVV10's orbitals, without self-consistency. There is no vibrational energy, substrate or electrode. The learned potential PET-MAD, with an electrostatic term of ours, relaxed 846 arrangements of a face on 1 cut of the crystal, with the inside held, and then 48 whole films. With its steps, r²SCAN+rVV10 relaxed 3 structures, and this is the lowest that keeps the phase. The others ended +0.03 and +0.03 eV from it. No larger cell was searched, and no other phase unless the film fell into it. Every atom was free, with no symmetry. The other functionals' values are single points on that structure and on its crystal's. By our own marks, a film keeps its phase if at most a twentieth of its middle layers' bonds break, as few are new, and as vectors they lie within 0.42 Å of the crystal's on average. A bond that moves by over 1.2 Å counts as broken.", "known_errors": ["We have no measured energy for this sort of ending.", "The crystals' ionisation energies in HSE06, one-shot or self-consistent, against 9 from photoemission on oxides and GaN: 7% off on average (our mark is 10%), and 3 are too large in size; the changes between them are 71% off (mark 50%), and 24 of 27 go the right way. This missed our marks.", "A search with twice the effort, from another seed, found a lower form, by over 0.02 J/m², in 3 of 34 films with an ending or moved ions that keep their phase. The largest gain was 0.09 J/m², or 8% of their mean surface energy.", "The records give the forms so found, but a film with no such start may have missed as much.", "With hydrogen on the faces, the levels depend on which of several nearly tied arrangements is lowest. In 33 of our first 94 watered films with several forms, those within 0.1 eV of each other differed by over 0.5 eV in the vacuum's step, and by up to 1.9 eV, or 30% of an ionisation energy.", "In PBEsol, Quantum ESPRESSO's energies for each area differ from VASP's by 1.1% on average, in 82 of our bare films.", "On average over the 306 of our bare Hf0.5Zr0.5O2 films that had both, one-shot HSE06 differs from self-consistent HSE06 by 0.2% in the energy for each area, +0.05 eV (+0.6%) in the ionisation energy and +0.13 eV (+2.4%) in the gap."], "thickness_at_the_crystal's_density_nm": 1.56, "r²SCAN+rVV10_phase": "Of the 42 bonds that its middle has as cut, it has broken 0, and it has made 0 new. As vectors they lie 0.05 Å from the crystal's. The coordination there is 6.7. So it keeps its phase.", "energies": {"about": "The film's energy over that of its crystal and the gases, for the area of its two faces, so it's their mean. The cell takes up 2 HF, as free molecules at 0 K.", "surface_energy_J_per_m2": {"r²SCAN+rVV10": 0.305, "r²SCAN": 0.137, "PBEsol": 0.152, "LDA": 0.157, "one-shot HSE06": 0.141, "HSE06": 0.138, "spread_as_percent_of_the_main_value": 55}, "the_compound's_usual_phase": "monoclinic (P2₁/c)", "the_film's_energy_over_that_phase's_crystal_and_the_gases_meV_per_cation": {"r²SCAN+rVV10": 84.9, "r²SCAN": 38.4, "PBEsol": 42.2, "LDA": 43.8, "one-shot HSE06": 39.1, "HSE06": 38.2}, "its_own_crystal's_part_of_that_meV_per_cation": {"r²SCAN+rVV10": 0.4, "r²SCAN": 0.3, "PBEsol": 0.1, "LDA": 0.3, "one-shot HSE06": 0.1, "HSE06": 0.1}, "coverage": "3.76 × (HF taken up) per nm²", "energy_of_the_change_from_the_bare_film_eV": {"for": "each (HF taken up)", "r²SCAN+rVV10": -2.688, "r²SCAN": -2.544, "PBEsol": -2.436, "LDA": -2.903, "one-shot HSE06": -2.328, "HSE06": -2.329, "methods_agree_on_the_sign": "yes"}}, "r²SCAN+rVV10_stress": {"about": "The film's stress beyond its crystal's, as the mean of its two faces. It's positive where a face would shrink, and x is along the cell's first axis.", "surface_stress_N_per_m": {"xx": 0.63, "yy": 2.13, "xy": 0.99}}, "levels_eV": {"the_top's_vacuum_over_the_bottom's": {"r²SCAN+rVV10": 0.11, "r²SCAN": 0.11, "PBEsol": 0.1, "LDA": 0.09, "HSE06": 0.1}, "about_the_edges": "Against the vacuum beside each face. The film's own edges are its last filled and first empty levels, wherever in the film they lie. The crystal's edges are those of the bulk, placed by the mean potential at the middle layers' cations, so they leave out surface states and confinement.", "the_film's_own_edges": {"r²SCAN+rVV10": {"top": {"ionisation_energy": 7.93, "electron_affinity": 3.49}, "bottom": {"ionisation_energy": 7.82, "electron_affinity": 3.38}, "gap": 4.44}, "one-shot HSE06": {"top": {"ionisation_energy": 8.68, "electron_affinity": 3.03}, "bottom": {"ionisation_energy": 8.57, "electron_affinity": 2.92}, "gap": 5.65}, "HSE06": {"top": {"ionisation_energy": 8.68, "electron_affinity": 3.13}, "bottom": {"ionisation_energy": 8.58, "electron_affinity": 3.03}, "gap": 5.55}}, "the_crystal's_edges": {"r²SCAN+rVV10": {"top": {"ionisation_energy": 7.88, "electron_affinity": 3.56}, "bottom": {"ionisation_energy": 7.77, "electron_affinity": 3.45}, "gap": 4.32}, "one-shot HSE06": {"top": {"ionisation_energy": 8.61, "electron_affinity": 3.11}, "bottom": {"ionisation_energy": 8.51, "electron_affinity": 3.0}, "gap": 5.51}, "HSE06": {"top": {"ionisation_energy": 8.63, "electron_affinity": 3.21}, "bottom": {"ionisation_energy": 8.52, "electron_affinity": 3.11}, "gap": 5.41}}, "change_in_the_crystal's_ionisation_energy_from_the_bare_film_as_the_faces'_mean": {"r²SCAN+rVV10": 0.15, "one-shot HSE06": 0.15, "HSE06": 0.19, "methods_agree_on_the_sign": "yes"}}, "r²SCAN+rVV10_structure": {"about": "Coordinations are Hoppe's effective ones, with their weighted bond lengths. An anion's charge is Bader's, with its hydrogens'. A face's anions are those down to 1.2 Å under its outer layer of cations.", "space_group_within_0.05_A": "P1", "its_cut_leaves_two_like_faces": true, "the_crystal": {"coordination": 6.7, "bond_A": 2.134, "bader_charge_e": 2.66, "anions": ["4 O on 3 cations at 2.09 Å, -1.31 e", "4 O on 4 cations at 2.20 Å, -1.36 e"]}, "layers_of_cations_from_the_top": {"coordination": [6.2, 6.6, 6.7, 6.7, 6.6, 6.1], "bond_A": [2.108, 2.132, 2.134, 2.134, 2.132, 2.108], "bader_charge_e": [2.66, 2.66, 2.66, 2.66, 2.66, 2.66]}, "spacings_between_them_A": [2.627, 2.616, 2.618, 2.615, 2.628], "their_changes_from_the_crystal's_percent": [1.0, 0.6, 0.7, 0.6, 1.0], "each_face's_anions_and_any_foreign_ones_inside": {"top": ["1 F on 2 cations at 2.13 Å, -0.76 e", "1 O on 2 cations at 1.99 Å, -1.22 e", "1 O on 3 cations at 2.11 Å, -1.32 e", "1 OH on 2 cations at 2.17 Å, -0.69 e"], "bottom": ["1 F on 2 cations at 2.14 Å, -0.76 e", "1 O on 2 cations at 1.98 Å, -1.22 e", "1 O on 3 cations at 2.10 Å, -1.31 e", "1 OH on 2 cations at 2.17 Å, -0.69 e"]}, "cell_A": [[5.109, 0.0, 0.0], [0.0, 5.208, 0.0], [0.0, 0.0, 29.6]], "fractional_positions": {"F": "0.4193 0.2610 0.7637; 0.7700 0.7468 0.2363", "H": "0.0646 0.0312 0.7584; 0.1290 0.9724 0.2424", "O": "0.3124 0.7516 0.7566; 0.9446 0.1521 0.7437; 0.8303 0.6562 0.7080; 0.4696 0.2337 0.6799; 0.3784 0.7476 0.6710; 0.0205 0.3244 0.6521; 0.9142 0.8314 0.6170; 0.5566 0.2568 0.5923; 0.4604 0.7413 0.5840; 0.1044 0.1690 0.5621; 0.9991 0.6634 0.5281; 0.6397 0.2393 0.5042; 0.5437 0.7548 0.4961; 0.1899 0.3277 0.4732; 0.0851 0.8299 0.4392; 0.7231 0.2552 0.4163; 0.6267 0.7395 0.4080; 0.2752 0.1678 0.3842; 0.1691 0.6674 0.3489; 0.8053 0.2450 0.3294; 0.7140 0.7579 0.3203; 0.3606 0.3372 0.2931; 0.2509 0.8521 0.2568; 0.8742 0.2468 0.2439", "Zr": "0.5831 0.9512 0.7262; 0.6911 0.5344 0.6403; 0.7685 0.9551 0.5517; 0.8531 0.5380 0.4633; 0.9403 0.9535 0.3751; 0.0151 0.5287 0.2826", "Hf": "0.1758 0.4652 0.7171; 0.2513 0.0408 0.6254; 0.3369 0.4564 0.5373; 0.4219 0.0405 0.4489; 0.5000 0.4607 0.3603; 0.6063 0.0425 0.2753"}}, "run_times": ["a search of the faces with the learned potential PET-MAD, 5 runs (36 to 40 atoms): 219 to 323 s each on 16 vCPUs (AMD EPYC, Intel Xeon).", "relaxations with the learned potential PET-MAD, 2 runs (36 to 40 atoms): 28 to 45 s each on 8 vCPUs (AMD EPYC, Intel Xeon).", "a film's PBEsol single point in Quantum ESPRESSO (36 atoms): 506 s on 16 vCPUs (AMD EPYC).", "a crystal's PBEsol single point in Quantum ESPRESSO (12 atoms): 38 s on 8 vCPUs (AMD EPYC)."]}